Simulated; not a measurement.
{"formula": "CaRu2Si2", "space_group": "Fddd", "property": "plasma frequency and Fermi velocity", "method": {"name": "r²SCAN", "program": "The DFT code and BoltzTraP2 26.3.1", "known_error": "In our tests on 28 metals, its plasma frequencies missed the measured ones by 13% in the median and were mostly too high, most of all in the magnets Fe and FeSn, at 1.7 and 2.6 times the measured."}, "notes": ["BoltzTraP2 interpolated the bands from 10780 irreducible k-points. The sums over the Fermi surface are at 300 K, without spin–orbit coupling. The plasma frequency is Drude's, unscreened. All electrons are taken to have one mean free path λ, which isn't calculated. Correlations that make electrons heavier are left out."], "caution": "The crystal's structure or ground state is in some doubt; see the notes after the results.", "values": {"plasma_frequency_eV": 1.58, "rms_fermi_velocity_1e5_m_per_s": 2.97, "resistivity_times_mean_free_path_1e-16_ohm_m2": 65.6, "lowest_plasma_frequency_eV": 1.06, "highest_plasma_frequency_eV": 2.14, "resistivity_times_mean_free_path_along_best_axis_1e-16_ohm_m2": 38.3, "resistivity_times_mean_free_path_along_worst_axis_1e-16_ohm_m2": 124}, "structure": {"origin_choice": 2, "cell": {"a": 5.813, "b": 10.088, "c": 12.498}, "sites": [["Ca", "8a", 0.125, 0.125, 0.125], ["Ru", "16g", 0.125, 0.125, 0.5056], ["Si", "16f", 0.125, 0.4439, 0.125]], "relaxed_in": "r²SCAN", "starting_structure": "a calculated one from the Alexandria database"}, "ground_state": {"method": "r²SCAN", "program": "dft", "energy_above_hull_meV_per_atom": 35, "magnetic_order": "none"}, "notes_on_the_results": {"notes": ["The plasma frequency is 2.14 eV along b, 1.35 along c and 1.06 along a, with a root mean square of 1.58. On their own k-mesh, these sums have 0.20 states per eV and atom at the Fermi level.", "The resistivity times λ is 38.3 × 10⁻¹⁶ Ω m² along b, 86.0 along c and 124 along a, with a harmonic mean of 65.6.", "The remaining notes are on the crystal's structure and ground state.", "The crystal lies 35 meV per atom above another structure of this formula, one built by analogy with a form of CaRu₂Ge₂, in space group I4/mmm.", "The ground state's bands, in r²SCAN, touch or overlap only slightly, and that functional can close a real gap."]}, "run_times": {"this_property": ["r²SCAN single point with band energies, 19 runs (10 atoms, 240 k-points): from 10 s (bands at 221 k-points) to 33 s (bands at 1,540 k-points) on 16 vCPUs (AMD EPYC), summing to 6.7 min.", "BoltzTraP2, band interpolation and Boltzmann transport, 4 runs (10 atoms, 4 bands): from 3 s (95 irreducible k-points) to 10 s (1,323 irreducible k-points) on 4 vCPUs (AMD EPYC), summing to 21 s.", "BoltzTraP2, band interpolation and Boltzmann transport, 2 runs (10 atoms, 4 bands): 45 s (3,900 irreducible k-points) and 7.2 min (10,780 irreducible k-points) on 32 vCPUs.", "Together these used 6.1 vCPU-hours."]}}